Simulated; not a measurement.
{"formula": "KCdSbTe3", "space_group": "P2_1/m", "property": "Mössbauer parameters", "of": {"nucleus": "121Sb"}, "method": {"name": "r²SCAN+rVV10", "program": "dft", "known_error": "In our tests its isomer shifts missed 16 measured ones by 0.5 mm/s on average, and its quadrupole couplings missed 83 measured ones of various elements, three of them Sb's, by 10% in the median."}, "notes": ["The parameters are for atoms at rest. Velocities are for the γ ray of 37.13 keV. The coupling is eQVzz, for the ground level's tabulated quadrupole moment Q of −543 mb (Stone, IAEA, INDC(NDS)-0833, 2021).", "The isomer shift is against InSb, from the density at the nucleus by a straight line that is fitted to the measured shifts of 16 sites. In our tests that line put InSb itself at +0.47 mm/s, and not at zero. How well it ranks similar crystals hasn't been tested.", "Spin–orbit coupling is left out, which can move the gradients at and beside Sb and Te. In our tests it moved some heavy elements' by next to nothing, and Bi's in Bi₂Se₃ by over half.", "The remaining notes are on the crystal's structure and ground state.", "The gap in r²SCAN+rVV10 is typically 20 to 30% too narrow, by our tests.", "With spin–orbit coupling a gap in r²SCAN+rVV10 is usually too narrow, so it needn't be nearer the real one than the gap without."], "values": {"sites": {"Sb": {"isomer_shift_mm_per_s": -6.69, "quadrupole_coupling_mm_per_s": 3.52, "Vzz_1e21_V_per_m2": -8.02, "asymmetry": 0.06, "Vzz_axis": "towards a neighbouring Te"}}}, "structure": {"cell": {"a": 9.371, "b": 4.481, "c": 10.454, "beta": 105.47}, "sites": [["K", "2e", 0.2031, 0.25, 0.2513], ["Cd", "2e", 0.0865, 0.25, 0.6126], ["Sb", "2e", 0.6711, 0.25, 0.1236], ["Te", "2e", 0.108, 0.25, 0.8869], ["Te", "2e", 0.5491, 0.25, 0.8432], ["Te", "2e", 0.77, 0.25, 0.4689]], "relaxed_in": "r²SCAN+rVV10", "starting_structure": "a calculated one from the Alexandria database"}, "ground_state": {"method": "r²SCAN+rVV10", "program": "dft", "energy_above_hull_meV_per_atom": 6, "magnetic_order": "none"}, "notes_on_the_results": {"notes": ["By Löwdin's projections, Sb's valence shell holds 1.94 s and 2.67 p electrons, of which the p orbital along the axis of Vzz holds 0.92 electrons, and the two across it 0.88 each on average. These counts move charge from anions to cations, so they compare only between sites with like neighbours, and to about 0.03 electron. In our tests an imbalance of under 0.2 electron followed the gradient poorly. In a few test crystals an s electron was worth about −19 mm/s of shift, and a p electron +1."]}, "run_times": {"this_property": ["r²SCAN+rVV10 single point with electric field gradients (12 atoms, 100 k-points): 12 s on 16 vCPUs (Intel Xeon).", "r²SCAN+rVV10 single point (12 atoms, 100 k-points): 21 s on 16 vCPUs (Intel Xeon).", "Together these used 8.8 vCPU-minutes."]}}